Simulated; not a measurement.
{"formula": "NiGaAm3S7", "space_group": "P6_3", "property": "relaxed structure and formation energy", "method": {"name": "r²SCAN", "program": "dft", "known_error": "On compounds of Pa to Cm in our tests, with or without rVV10, it missed over 50 measured formation enthalpies by 0.07 to 0.08 eV per atom and 147 volumes by 2.2% on average."}, "notes": ["DFT took every step of the relaxation. No distortion of lower symmetry was looked for, except any that an order of spins or orbitals brings, so the crystal may be unstable against one.", "The values with spin–orbit coupling rest on a further run, with no atom moved and the spins started along c. All the others leave it out. With Pa to Cm we haven't tested the coupling's effect on the formation energy against measurement, and it can differ much between functionals and between programs.", "The hull is built from a list of measured and predicted phases of these elements, in the same method. Most of those were relaxed by a learned potential and then loosely by DFT, which in a few left the potential's cell as it was.", "In our tests the cohesive energies of 22 transition metals missed by 0.4 eV per atom on average, and a compound carries its elements' errors in proportion.", "In our tests the cohesive energies of Th to Cm missed by up to 1 eV per atom.", "The density takes Am's mass number as 243.", "A label such as S1 counts that element's sites, in the structure's order.", "Our list of phases has no other structure of this formula, so none was compared.", "Nearly all the compounds of Am from which the hull is built are copies of like elements' compounds, so a missing competing phase is likelier than usual.", "A partly filled 5f shell has several states in r²SCAN, and a calculation can end in one that is up to 0.1 eV per atom above the lowest, with another gap and another ranking of the magnetic orders. In our tests against measurement, r²SCAN bound trivalent americium too weakly, by about 0.8 eV for each Am atom, and tetravalent by 0.4. So it can make americium divalent where it really isn't.", "The moments on americium are the spins alone, without the orbital moment. In trivalent americium, the usual kind, the orbital moment cancels the spin, so americium may really have no moment.", "Americium has no stable isotope, so this crystal is radioactive.", "With spin–orbit coupling a gap in r²SCAN is usually too narrow, so it needn't be nearer the real one than the gap without.", "r²SCAN can choose the wrong magnetic order, or give one to a crystal that really has none."], "structure": {"cell": {"a": 9.768, "c": 6.229}, "sites": [["Ni", "2a", 0, 0, 0], ["Ga", "2b", "1/3", "2/3", 0.0913], ["Am", "6c", 0.1464, 0.7705, 0.6617], ["S", "2b", "1/3", "2/3", 0.454], ["S", "6c", 0.0911, 0.5194, 0.9415], ["S", "6c", 0.0942, 0.871, 0.26]], "relaxed_in": "r²SCAN", "before_relaxation": {"source": "a guess, made by putting other elements into another crystal's structure, with its cell estimated from like compounds, by learned potentials and a fit to DFT's volumes", "space_group": "P6_3", "cell": {"a": 9.728, "c": 6.172}, "sites": [["Ni", "2a", 0, 0, 0], ["Ga", "2b", "1/3", "2/3", 0.1108], ["Am", "6c", 0.1545, 0.7803, 0.6844], ["S", "2b", "1/3", "2/3", 0.4755], ["S", "6c", 0.088, 0.5205, 0.9574], ["S", "6c", 0.0966, 0.8684, 0.265]]}}, "values": {"formation_energy_eV_per_atom": -1.497, "energy_above_hull_meV_per_atom": 27, "cohesive_energy_eV_per_atom": 4.42, "band_gap_eV": 0.13, "gap_is_direct": false, "least_direct_gap_eV": 0.16, "density_g_per_cm3": 6.98, "volume_Å3_per_atom": 21.45, "magnetic_order": "ferrimagnetic", "kind_of_order_is_decided_in_this_method": true, "net_moment_μB_per_formula_unit": 18.0, "formation_energy_with_spin_orbit_eV_per_atom": -1.529, "band_gap_with_spin_orbit_eV": 0.0, "dimensions_of_bonding": 3, "is_polar": true, "nearest_neighbours_Å": {"Ga–S": 2.26, "Ni–S": 2.41, "Am–S": 2.79}, "neighbours": {"Ni": "6 S (3 at 2.41 and 3 at 2.49 Å) [NiS₆ octahedron, angles 82 to 96°]", "Ga": "4 S (1 at 2.26 and 3 at 2.27 Å) [GaS₄ tetrahedron, angles 104 to 114°]", "Am": "7 S at 2.79 to 2.95 Å", "S1": "1 Ga at 2.26 Å and 3 Am at 2.81 Å", "S2": "1 Ga at 2.27 Å and 3 Am (1 at 2.83 and 2 at 2.95 Å)", "S3": "2 Ni at 2.41 and 2.49 Å (79° apart) and 3 Am (1 at 2.79, 1 at 2.83 and 1 at 2.93 Å)"}, "shortest_distances_of_other_pairs_Å": {"Ni–Ni": 3.11, "Ni–Am": 3.36, "Ga–Am": 3.66}, "lowest_mixture_of_other_formulas": [{"formula": "Am3S4", "space_group": "I-43d", "share_of_atoms": 0.583, "formation_energy_eV_per_atom": -2.149, "structure_is_by_analogy": true}, {"formula": "NiGa2S4", "space_group": "P-3m1", "share_of_atoms": 0.292, "formation_energy_eV_per_atom": -0.744, "structure_is_from": "the Materials Project"}, {"formula": "NiS2", "space_group": "Pa-3", "share_of_atoms": 0.125, "formation_energy_eV_per_atom": -0.429, "structure_is_from": "the Materials Project"}], "energy_above_that_mixture_meV_per_atom": 27}, "notes_on_the_results": {"notes": ["Through its 6 S, Ni shares faces with 2 Ni and 3 Am, edges with 3 Am, and corners with 3 Am. Through its 4 S, Ga shares edges with 3 Am, and corners with 6 Am. Through its 7 S, Am shares a face with 1 Ni, edges with 1 Ni, 1 Ga and 4 Am, and corners with 1 Ni, 2 Ga and 6 Am.", "The formation energy is relative to ferromagnetic fcc Ni, α-Ga, distorted double hcp Am (antiferromagnetic in r²SCAN, unlike the real metal) and orthorhombic S₈.", "The relaxed crystal is itself among the listed phases, one built by analogy with a form of Sm₃NiGaS₇.", "In its magnetic order, a distortion shifts atoms by up to 0.02 Å, which is averaged out in the structure that is given. Before that averaging, half of Am has 7 S at 2.77 to 2.96 Å and half has 7 S at 2.81 to 2.96 Å.", "The band gap is indirect, from M to a point near k = (0.11, 0.11, 0.33). Both edges of the gap belong to the majority spin. The least direct gap within one spin lies at a point near k = (0.15, 0.04, 0.33). r²SCAN puts the filled 5f levels of americium too high and the empty ones too low, so the real gap may be much wider than r²SCAN's. Here k is in the reciprocal axes of the conventional cell.", "With spin–orbit coupling it has no gap, as the valence and conduction bands, of both spins together, overlap by at least 0.02 eV."]}, "run_times": {"relaxation_and_ground_state": ["r²SCAN single point (24 atoms, 36 k-points, spin-polarised): 4.3 min on 4 vCPUs (Intel Xeon).", "r²SCAN single point, 15 runs (spin-polarised): from 42 s (24 atoms, 96 k-points, light settings) to 12 min (48 atoms, 48 k-points, light settings) on 16 vCPUs, summing to 73 min.", "r²SCAN relaxation, 2 runs (24 atoms, spin-polarised, 8 steps): 4.0 min (45 k-points) and 13 min (96 k-points) on 16 vCPUs.", "r²SCAN single point with band energies, 4 runs (24 atoms, spin-polarised): from 55 s (36 k-points, bands at 15 k-points) to 7.0 min (72 k-points, bands at 75 k-points) on 16 vCPUs, summing to 18 min.", "r²SCAN+SOC single point with band energies (24 atoms, 36 k-points, bands at 15 k-points): 22 min on 16 vCPUs (Intel Xeon).", "Together these used 35 vCPU-hours."]}}